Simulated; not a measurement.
{"formula": "CaF2", "space_group": "Fm-3m", "property": "a dopant's or impurity's charge states, levels and formation energy", "of": {"defect": "interstitial Au"}, "series": ["Guests between the atoms in CaF2 (Fm-3m)", "Au between the atoms in different crystals"], "results": {"r²SCAN": {"method": {"name": "r²SCAN supercell at one k-point, searched from several starting structures in PBEsol, corrected for its size, and set against HSE06's band edges, with the energies of the states that are stable or nearly so from a larger supercell of 117 atoms", "program": "VASP 6.6.1 for the supercells and the alignment of the band edges, and our DFT code for the host's permittivities, gap in HSE06 and competing phases, with our own scripts for the search, the relaxations and the size correction", "known_error": "As it's run here, against 10 measured levels of interstitials (all in Si or Ge), this method was 0.08 eV off on average, or 7% of the gap (18% at worst), where guessing mid-gap is 27% off. Any that it didn't find in the gap (2) count as at its edge. That passed our mark. As it's run here, against 33 measured levels of 4d and 5d metals on a site (21 in Si or Ge), this method was 0.18 eV off on average, or 14% of the gap (35% at worst), and mostly too high, where guessing mid-gap is 26% off. Any that it didn't find in the gap (5) count as at its edge. That passed our mark. The tests of the method as it's run here weren't blind: the calculation, and our rules for which values count, were refined after results on those cases had been seen, though nothing was fitted to them. Formation energies were checked only for 8 interstitial 3d metals in Si, and were 0.43 eV (16%) from measured ones on average, and mostly too low.", "formation_energies": "They are VASP's, all lowered by 0.11 eV, which is our DFT code's difference from it on single points at a charge of +1, each with its own elements. That is because VASP's PAW files here are lighter. At a charge of +3 the shifted energy still lies about 0.27 eV above our DFT code's."}, "values": {"host_band_gap_in_HSE06_eV": 9.44, "stable_charges": [3, 2, 1, -1], "further_charges_may_be_stable": true, "transition_levels": [{"charges": "+3/+2", "above_valence_band_eV": 1.73, "below_conduction_band_eV": 7.72}, {"charges": "+2/+1", "above_valence_band_eV": 2.23, "below_conduction_band_eV": 7.21}, {"charges": "+1/-1", "above_valence_band_eV": 5.71, "below_conduction_band_eV": 3.73}], "formation_energy_with_fermi_level_at_valence_band_top_eV": {"+3": -3.41, "+2": -1.69, "+1": 0.55, "0": 6.31, "-1": 11.98}, "formation_energy_with_fermi_level_in_mid_gap_eV": 5.27, "growth_for_these_energies": {"favours_the_defect": "most", "chemical_potentials_from_elements_at_0_K_eV": {"Au": 0.0}, "in_equilibrium_with": ["elemental Au"]}, "unpaired_electrons": {"+3": 0, "+2": 1, "+1": 0, "-1": 0}, "capture_of_a_carrier": {"charge_before": -1, "captures": "hole", "zero_phonon_line_eV": 5.67, "relaxation_energy_eV": 2.13, "mean_phonon_energy_meV": null, "huang_rhys_factor": null, "classical_barrier_to_nonradiative_capture_eV": null, "emission_peak_if_radiative_eV": 3.54, "emission_width_at_300_K_eV": null}}, "bader_charges": {"method": "Bader's partition of r²SCAN's density in our DFT code, on VASP's structures and spins, in units of e. They are usually much smaller than formal charges.", "by_the_cell's_charge": {"+3": {"guest": 1.55, "nearest_neighbours": [{"element": "F", "count": 4, "mean_charge": -0.61, "in_the_perfect_crystal": -0.85}]}, "+2": {"guest": 1.15, "nearest_neighbours": [{"element": "F", "count": 4, "mean_charge": -0.72, "in_the_perfect_crystal": -0.85}]}, "+1": {"guest": 0.6, "nearest_neighbours": [{"element": "Ca", "count": 6, "mean_charge": 1.68, "in_the_perfect_crystal": 1.69}, {"element": "F", "count": 8, "mean_charge": -0.81, "in_the_perfect_crystal": -0.85}]}, "−1": {"guest": -0.62, "nearest_neighbours": [{"element": "Ca", "count": 4, "mean_charge": 1.63, "in_the_perfect_crystal": 1.69}, {"element": "F", "count": 6, "mean_charge": -0.84, "in_the_perfect_crystal": -0.85}]}}}, "second_code": {"method": "Our DFT code repeated the stable states in r²SCAN as single points on VASP's structures and spins, with its own PAW files and its own energies of the elements. It then searched each for a lower electronic state, with the spin free and the atoms held. The structures, the band edges, any change in a larger supercell and any hydrogen-like estimate are taken from the first calculation, so those aren't checked.", "levels_above_valence_band": {"(+3/+2)": {"VASP_eV": 1.73, "dft_eV": 1.88, "difference_as_percent_of_the_gap": 1.6}, "(+2/+1)": {"VASP_eV": 2.23, "dft_eV": 2.35, "difference_as_percent_of_the_gap": 1.3}, "(+1/−1)": {"VASP_eV": 5.71, "dft_eV": 5.68, "difference_as_percent_of_the_gap": -0.3}}, "formation_energy_from_the_elements_in_mid_gap": {"VASP_eV": 5.38, "dft_eV": 5.27, "difference_as_percent": -2.1}, "search_by_charge": {"+3": "It found no state more than 0.05 eV lower.", "+2": "It found no state more than 0.05 eV lower.", "+1": "It found no state more than 0.05 eV lower.", "−1": "It found no state more than 0.05 eV lower."}}, "g0w0": {"method": "Our DFT code ran G₀W₀ from r²SCAN, without spin–orbit coupling, on the host's own cell, with a k-mesh of 4×4×4, and on the defect's closed shells, with the supercell's 60 sites and one k-point. A closed shell's quasiparticle gives the level with the atoms held, and our own code corrects that for the cell's size, taking its charge as a point. VASP's energy of the relaxation that follows is added where an electron leaves, and subtracted where one arrives. A level that takes several electrons at once is the mean of its steps. These levels weren't converged in the cell's size or checked against measurements, and a d or f level can depend strongly on the functional from which G₀W₀ starts.", "host's_gap_eV": 11.57, "levels": {"(+3/+2)": {"r²SCAN's_level_as_percent_of_HSE06's_gap": 18, "G₀W₀'s_level_above_its_valence_band_eV": 2.56, "as_percent_of_its_gap": 22, "steps": [{"from_charge": 3, "to_charge": 2, "G₀W₀'s_level_with_the_atoms_held_eV": 4.8, "r²SCAN's_relaxation_energy_eV": 1.99, "change_in_a_larger_supercell_eV": -0.25}]}, "(+2/+1)": {"r²SCAN's_level_as_percent_of_HSE06's_gap": 24, "G₀W₀'s_level_above_its_valence_band_eV": 3.37, "as_percent_of_its_gap": 29, "steps": [{"from_charge": 1, "to_charge": 2, "G₀W₀'s_level_with_the_atoms_held_eV": 1.63, "r²SCAN's_relaxation_energy_eV": 1.93, "change_in_a_larger_supercell_eV": -0.19}]}, "(+1/−1)": {"r²SCAN's_level_as_percent_of_HSE06's_gap": 61, "G₀W₀'s_level_above_its_valence_band_eV": 6.99, "as_percent_of_its_gap": 60, "steps": [{"from_charge": 1, "to_charge": 0, "G₀W₀'s_level_with_the_atoms_held_eV": 8.64, "r²SCAN's_relaxation_energy_eV": 1.57, "change_in_a_larger_supercell_eV": 0.02}, {"from_charge": -1, "to_charge": 0, "G₀W₀'s_level_with_the_atoms_held_eV": 4.62, "r²SCAN's_relaxation_energy_eV": 2.13, "change_in_a_larger_supercell_eV": 0.14, "doubt": "The guest has a host atom's site at a charge of −1 but not at 0, so this relaxation energy includes that rearrangement."}]}}}}, "HSE06": {"method": {"name": "HSE06 supercell at one k-point, with the atoms relaxed from where r²SCAN left them after a search in PBEsol, and corrected for its size, with r²SCAN's changes of energy in a larger supercell of 117 atoms", "program": "Our DFT code, after the semilocal runs in VASP 6.6.1, with our own scripts for the search, the relaxations and the size correction", "known_error": "As it's run here, against 9 measured levels of interstitials (all in Si or Ge), this method was 0.13 eV off on average, or 12% of the gap (28% at worst), where guessing mid-gap is 26% off. Any that it didn't find in the gap (2) count as at its edge. That missed our pass mark, since it lacked over a fifth of the levels. It gave no value for 1 more. As it's run here, against 33 measured levels of 4d and 5d metals on a site (21 in Si or Ge), this method was 0.12 eV off on average, or 10% of the gap (32% at worst), and mostly too high, where guessing mid-gap is 26% off. Any that it didn't find in the gap (6) count as at its edge. That passed our mark. The tests of the method as it's run here weren't blind: the calculation, and our rules for which values count, were refined after results on those cases had been seen, though nothing was fitted to them."}, "values": {"host_band_gap_eV": 9.44, "stable_charges": [3, 2, 1, -1], "further_charges_may_be_stable": true, "transition_levels": [{"charges": "+3/+2", "above_valence_band_eV": 1.89, "below_conduction_band_eV": 7.56}, {"charges": "+2/+1", "above_valence_band_eV": 2.34, "below_conduction_band_eV": 7.1}, {"charges": "+1/-1", "above_valence_band_eV": 5.85, "below_conduction_band_eV": 3.59}]}}, "DD-RSH-CAM": {"method": {"name": "DD-RSH-CAM supercell at one k-point, with the atoms relaxed from where r²SCAN left them after a search in PBEsol, and corrected for its size, with r²SCAN's changes of energy in a larger supercell of 117 atoms", "program": "Our DFT code, after the semilocal runs in VASP 6.6.1, with our own scripts for the search, the relaxations and the size correction", "known_error": "As it's run here, against 9 measured levels of interstitials (all in Si or Ge), this method was 0.23 eV off on average, or 20% of the gap (54% at worst), and mostly too high, where guessing mid-gap is 26% off. Any that it didn't find in the gap (2) count as at its edge. That missed our pass mark, since it lacked over a fifth of the levels. It gave no value for 1 more. As it's run here, against 31 measured levels of 4d and 5d metals on a site (21 in Si or Ge), this method was 0.17 eV off on average, or 13% of the gap (32% at worst), and mostly too high, where guessing mid-gap is 25% off. Any that it didn't find in the gap (6) count as at its edge. That passed our mark. It gave no value for 2 more. The tests of the method as it's run here weren't blind: the calculation, and our rules for which values count, were refined after results on those cases had been seen, though nothing was fitted to them."}, "values": {"host_band_gap_eV": 13.34, "stable_charges": [3, 2, 1, -1], "further_charges_may_be_stable": true, "transition_levels": [{"charges": "+3/+2", "above_valence_band_eV": 4.26, "below_conduction_band_eV": 9.08}, {"charges": "+2/+1", "above_valence_band_eV": 5.13, "below_conduction_band_eV": 8.21}, {"charges": "+1/-1", "above_valence_band_eV": 8.87, "below_conduction_band_eV": 4.47}], "capture_of_a_carrier": {"charge_before": 2, "captures": "electron", "zero_phonon_line_eV": 8.21, "relaxation_energy_eV": 3.48, "mean_phonon_energy_meV": null, "huang_rhys_factor": null, "classical_barrier_to_nonradiative_capture_eV": null, "emission_peak_if_radiative_eV": 4.73, "emission_width_at_300_K_eV": null}}}}, "agreement": "The functionals r²SCAN, HSE06 and DD-RSH-CAM agree that this defect can turn positive (a donor level) or negative (an acceptor level), and that it is stable at a charge of +3, +2, +1 and −1. A level counts here however deep it is, and needn't dope the crystal. Further charges may be stable in each. Of the levels that can be compared, (+3/+2) differs most: r²SCAN, HSE06 and DD-RSH-CAM put it 18%, 20% and 32% of the way up their gaps, and differ by 14% of the gap. These results aren't independent: the hybrids start from r²SCAN's structures and spins, or from each other's, and try no other charge, and r²SCAN takes HSE06's band edges.", "formation_energy_from_the_elements_in_mid_gap": {"about": "The guest comes from its element at 0 K, and any atom that it replaces returns to its own, so no compound limits their chemical potentials. The Fermi level is in the middle of HSE06's gap, and each method has its own lowest charge there. The elements have r²SCAN's structures and magnetic orders in each method, but for weak moments and moves worth under 0.05 eV, and any change that r²SCAN found in a larger supercell is added in each. Unless it's noted otherwise, the r²SCAN and rev-vdW-DF2 values are VASP's, shifted by our DFT code's difference from it on single points in r²SCAN. The HSE06 value comes from the same code and supercells as its levels, with no dispersion forces. The rev-vdW-DF2 value comes from single points in VASP on r²SCAN's structures and spins, at each charge within 0.5 eV of the lowest in r²SCAN. HSE06's and rev-vdW-DF2's formation energies haven't been checked against measurements.", "r²SCAN": {"program": "VASP, shifted towards our DFT code", "charge": 1, "energy_eV": 5.27}, "HSE06": {"program": "our DFT code", "charge": 1, "energy_eV": 5.49, "by_charge_with_fermi_level_at_valence_band_top_eV": {"+3": -3.46, "+2": -1.57, "+1": 0.77, "−1": 12.48}}, "rev-vdW-DF2": {"program": "VASP, shifted towards our DFT code", "charge": 1, "energy_eV": 5.43}, "agreement": {"on_the_sign": "they agree", "spread_eV": 0.22, "spread_as_percent_of_the_mean_size": 4}}, "explaining_quantities": {"about": "These are for the first supercell, and the charges that came out stable, except those whose energy is only an estimate. Each functional relaxes from the last one's structure, and stops once it's predicted to gain under 8 meV more (16 in r²SCAN, after its first step), so distances may be a few hundredths of an Å off its own minimum, or still the last one's. One k-point can split bonds that should be equal, by as much as 6% for a soft centre in a narrow gap, and so a splitting of that size doesn't show a real distortion. A guest's move off its site may be false too. Orbitals are Kohn–Sham ones at the supercell's one k-point, which misses the band edges, and count from that functional's own valence-band top with no correction for the cell's charge, so they aren't transition levels. The nearest atoms needn't all be bonded.", "host_band_edges_on_r²SCAN's_structure_with_the_mean_potentials_aligned": {"r²SCAN": {"valence_band_top_eV": 0.0, "conduction_band_bottom_eV": 8.04}, "HSE06": {"valence_band_top_eV": -1.04, "conduction_band_bottom_eV": 8.41}}, "host_static_permittivity_in_r²SCAN_principal_values": [7.2, 7.2, 7.2], "r²SCAN": {"moments_and_shares": "within VASP's atomic spheres", "by_charge": {"+3": {"nearest_atoms_Å": {"F": [1.93, 1.93, 1.93, 1.93]}, "largest_move_of_a_host_atom_Å": 2.37, "the_cell's_moment_μB": 0, "highest_filled_orbital": {"eV": -0.01, "percent_on_the_guest": 0}, "lowest_empty_orbital": {"eV": 2.33, "percent_on_the_guest": 56}}, "+2": {"nearest_atoms_Å": {"F": [2.08, 2.08, 2.08, 2.08]}, "largest_move_of_a_host_atom_Å": 2.36, "the_cell's_moment_μB": 1, "moment_on_the_guest_μB": 0.63, "highest_filled_orbital": {"eV": 1.94, "percent_on_the_guest": 57}, "lowest_empty_orbital": {"eV": 3.41, "percent_on_the_guest": 67}}, "+1": {"nearest_atoms_Å": {"F": [2.41, 2.41, 2.41, 2.41, 2.41, 2.41, 2.41, 2.41], "Ca": [2.87, 2.88, 2.88, 2.88]}, "largest_move_of_a_host_atom_Å": 0.17, "the_cell's_moment_μB": 0, "highest_filled_orbital": {"eV": 1.86, "percent_on_the_guest": 74}, "lowest_empty_orbital": {"eV": 5.37, "percent_on_the_guest": 55}}, "-1": {"nearest_atoms_Å": {"Ca": [2.55, 2.66, 2.68, 2.74], "F": [2.69, 2.78, 2.79, 2.82, 2.99, 3.05, 3.19]}, "largest_move_of_a_host_atom_Å": 2.44, "the_cell's_moment_μB": 0, "highest_filled_orbital": {"eV": 3.28, "percent_on_the_guest": 60}, "lowest_empty_orbital": {"eV": 8.04, "percent_on_the_guest": 29}}}}, "HSE06": {"moments_and_shares": "Hirshfeld's and Voronoi's, in our DFT code", "by_charge": {"+3": {"nearest_atoms_Å": {"F": [1.9, 1.9, 1.9, 1.91]}, "largest_move_of_a_host_atom_Å": 2.36, "the_cell's_moment_μB": 0, "highest_filled_orbital": {"eV": 0.0, "percent_on_the_guest": 0}, "lowest_empty_orbital": {"eV": 4.51, "percent_on_the_guest": 52}}, "+2": {"nearest_atoms_Å": {"F": [2.07, 2.07, 2.07, 2.07]}, "largest_move_of_a_host_atom_Å": 2.37, "the_cell's_moment_μB": 1, "moment_on_the_guest_μB": 0.64, "highest_filled_orbital": {"eV": 2.16, "percent_on_the_guest": 51}, "lowest_empty_orbital": {"eV": 5.3, "percent_on_the_guest": 63}}, "+1": {"nearest_atoms_Å": {"F": [2.41, 2.41, 2.41, 2.41, 2.41, 2.41, 2.41, 2.41], "Ca": [2.9, 2.9, 2.9, 2.9]}, "largest_move_of_a_host_atom_Å": 0.19, "the_cell's_moment_μB": 0, "highest_filled_orbital": {"eV": 2.08, "percent_on_the_guest": 68}, "lowest_empty_orbital": {"eV": 7.1, "percent_on_the_guest": 40}}, "-1": {"nearest_atoms_Å": {"Ca": [2.58, 2.67, 2.69, 2.76], "F": [2.72, 2.8, 2.81, 2.81, 2.99, 3.07, 3.19]}, "largest_move_of_a_host_atom_Å": 2.44, "the_cell's_moment_μB": 0, "highest_filled_orbital": {"eV": 4.05, "percent_on_the_guest": 55}, "lowest_empty_orbital": {"eV": 9.43, "percent_on_the_guest": 26}}}}, "DD-RSH-CAM": {"moments_and_shares": "Hirshfeld's and Voronoi's, in our DFT code", "by_charge": {"+3": {"nearest_atoms_Å": {"F": [1.87, 1.88, 1.88, 1.88]}, "largest_move_of_a_host_atom_Å": 2.39, "the_cell's_moment_μB": 0, "highest_filled_orbital": {"eV": -0.02, "percent_on_the_guest": 0}, "lowest_empty_orbital": {"eV": 9.11, "percent_on_the_guest": 56}}, "+2": {"nearest_atoms_Å": {"F": [2.04, 2.05, 2.05, 2.05]}, "largest_move_of_a_host_atom_Å": 2.41, "the_cell's_moment_μB": 1, "moment_on_the_guest_μB": 0.69, "highest_filled_orbital": {"eV": 2.5, "percent_on_the_guest": 49}, "lowest_empty_orbital": {"eV": 10.33, "percent_on_the_guest": 68}}, "+1": {"nearest_atoms_Å": {"F": [2.4, 2.4, 2.4, 2.4, 2.4, 2.4, 2.4, 2.4], "Ca": [2.91, 2.91, 2.91, 2.91]}, "largest_move_of_a_host_atom_Å": 0.19, "the_cell's_moment_μB": 0, "highest_filled_orbital": {"eV": 2.53, "percent_on_the_guest": 70}, "lowest_empty_orbital": {"eV": 11.49, "percent_on_the_guest": 41}}, "-1": {"nearest_atoms_Å": {"Ca": [2.59, 2.69, 2.71, 2.78], "F": [2.75, 2.84, 2.84, 2.85, 2.99, 3.07, 3.2]}, "largest_move_of_a_host_atom_Å": 2.47, "the_cell's_moment_μB": 0, "highest_filled_orbital": {"eV": 5.8, "percent_on_the_guest": 59}, "lowest_empty_orbital": {"eV": 13.31, "percent_on_the_guest": 27}}}}}, "structure": {"host": {"relaxed_in": "r²SCAN", "relaxed_by": "our DFT code", "cell": {"a": 5.438}, "sites": [["Ca", "4a", 0, 0, 0], ["F", "8c", 0.25, 0.25, 0.25]], "starting_structure": "a measured one from the Crystallography Open Database"}, "defect_in_r²SCAN": {"supercell_vectors_Å": [[-2.719, 5.438, 8.157], [8.157, 5.438, 2.719], [-8.157, 5.438, -2.719]], "the_16_nearest_atoms_from_the_guest_by_charge_Å": {"+3": [["F", 0.15, -1.3, 1.41], ["F", 0.16, 1.29, -1.42], ["F", 0.16, 1.43, 1.29], ["F", 0.18, -1.44, -1.28], ["F", -2.5, -1.39, -1.41], ["F", -2.52, 1.42, -1.4], ["F", -2.54, 1.4, 1.41], ["F", -2.54, -1.42, 1.39], ["Ca", 1.71, 0.0, -2.85], ["Ca", 1.66, -0.01, 2.88], ["Ca", 1.73, 2.9, 0.0], ["Ca", 1.74, -2.91, -0.02], ["F", 2.83, 1.35, 1.37], ["F", 2.83, -1.37, 1.36], ["F", 2.84, 1.38, -1.37], ["F", 2.85, -1.37, -1.38]], "+2": [["F", 0.37, 1.45, -1.44], ["F", 0.37, -1.46, -1.43], ["F", 0.36, -1.46, 1.44], ["F", 0.36, 1.46, 1.44], ["F", -2.41, -1.4, -1.42], ["F", -2.42, 1.42, -1.42], ["F", -2.43, 1.41, 1.4], ["F", -2.43, -1.42, 1.4], ["Ca", 1.72, 0.0, 2.82], ["Ca", 1.77, 0.0, -2.8], ["Ca", 1.79, 2.83, -0.01], ["Ca", 1.79, -2.83, -0.01], ["Ca", -3.36, 0.0, -0.01], ["F", 3.01, -1.35, 1.35], ["F", 3.01, 1.35, 1.35], ["F", 3.03, 1.37, -1.37]], "+1": [["F", 1.4, 1.39, -1.39], ["F", 1.39, -1.39, 1.4], ["F", 1.39, -1.39, -1.39], ["F", -1.39, 1.39, -1.39], ["F", 1.39, 1.39, 1.4], ["F", -1.39, -1.39, -1.39], ["F", -1.4, 1.39, 1.39], ["F", -1.4, -1.39, 1.39], ["Ca", 2.87, 0.0, 0.01], ["Ca", 0.01, 0.0, -2.88], ["Ca", -0.01, 0.0, 2.88], ["Ca", -2.88, 0.0, -0.01], ["Ca", 0.0, 2.89, 0.0], ["Ca", 0.0, -2.89, 0.0], ["F", 4.09, -1.36, -1.36], ["F", 4.09, 1.36, -1.36]], "-1": [["Ca", -1.17, 1.69, 1.52], ["Ca", -1.11, -1.67, -1.75], ["Ca", 1.87, -1.66, 0.98], ["F", -2.62, -0.4, -0.44], ["Ca", 1.78, 1.22, -1.68], ["F", 0.1, 0.19, 2.77], ["F", 0.23, 2.78, -0.08], ["F", 1.75, -1.5, -1.63], ["F", 0.28, -2.97, -0.19], ["F", 0.22, -0.04, -3.05], ["F", 3.18, -0.08, -0.2], ["F", -2.51, 0.02, 2.4], ["F", -2.45, 2.57, -0.12], ["F", 0.38, -2.69, 2.47], ["F", -2.42, -2.94, -0.24], ["F", 2.96, -0.16, 2.47]]}}}, "notes": {"on all the methods": ["Charges from +4 to −1 were calculated, in a supercell of 60 atoms whose images lie 10.2 Å apart. There, at one mean-value k-point, away from Γ, VASP relaxed 156 defect structures with PBEsol, and then, with r²SCAN, the best at each charge that the defect held. A relaxation stops, often at its first step in the second functional, once it is predicted to gain under 4 meV more in the first or 8 meV in the second (16 after its first step), and that gain is counted. One that runs out of steps may have up to 50 meV left. The size correction (after Kumagai and Oba) uses a static permittivity of 7.2. Of the structures in PBEsol, 120 began from random places, at charges of +3, +2, +1, 0 and −1, and two of these came to no usable end. An earlier best structure at each such charge was also relaxed further in PBEsol, towards a tolerance of 0.2 meV. Where PBEsol left other forms near the best there, the lowest few were relaxed in r²SCAN too. Last, eleven in PBEsol began from the best structure of a nearby charge. That stage, with its finds carried to nearby charges, lowered the first supercell's own state by 1.48 eV at +3, 0.33 eV at +2 and 0.72 eV at −1. Since the first supercell's size can decide between close structures, three more of them, at charges of +2 and −1, were relaxed in r²SCAN in a larger one too. No clearly lower state came of that.", "Only its likeliest places and some random ones were calculated, so a lower one may have been missed.", "A guest that takes a host atom's site, and leaves that atom between the others, can count as this defect too, but the search often misses such forms. The values aren't compared with those of the two as separate defects, which may cost less.", "At a charge of −1 it has in effect taken one F's site in the first supercell, so the atom without a site is the host's.", "At a charge of +3 and +2 it has pushed one Ca so far that it may have taken that atom's site, and left that atom as the interstitial. The two may then cost less apart.", "Only the nearest neighbours are listed, so longer bonds may be left out.", "Every value leaves out spin–orbit coupling, which in r²SCAN hardly changes the host's gap. It is strong in the 5d shell of Au, so any level or spin that involves that shell is less sure.", "The host was relaxed with its symmetry kept. On a coarser k-mesh that both codes took, VASP's gap with the supercell's PAW files differs from our DFT code's in HSE06 by −0.006 eV (−0.1%), and in DD-RSH-CAM by −0.030 eV (−0.2%).", "DD-RSH-CAM's share of exact exchange comes from the electronic permittivity in r²SCAN, and wasn't made self-consistent. Fitted to the screening in the random-phase approximation on r²SCAN's bands, its inverse range is 1.51 Å⁻¹.", "The search can still miss a lower structure. In 91 settled defects of a random sample, twelve further random starting structures at each charge that they held lowered the least energy at some Fermi level by over 0.1 eV in 11, in r²SCAN's first supercell. The median of those falls was 0.4 eV (17% of the gap), and the largest 1.9 eV. Counting unstable charges too, 27 of 424 states fell by over 0.1 eV. This record's search had one more round than was tested there, and how often that still misses a structure wasn't measured.", "At a charge of +2, the search's last stage replaced its earlier state, for a gain of under 0.5 eV. That earlier state could still be the lower in a larger supercell or a hybrid.", "To scale any error here, 0.1 eV is 1.1% of this crystal's gap in HSE06. The tests and other runs of ours that the methods' notes cite mostly used earlier builds of the programs."], "on r²SCAN": ["Aligned by the mean electrostatic potential, HSE06's valence-band top lies 1.04 eV below r²SCAN's, and its conduction-band bottom 0.37 eV above r²SCAN's, whose gap is 8.04 eV with the supercell's settings. Unless it is said below, a deep level stays put while those edges move, so its depth changes by that edge's shift.", "With r²SCAN, VASP also relaxed the states that are stable or nearly so in a larger supercell, of 117 atoms whose images lie 12.8 Å apart, and corrected them likewise. That changed their energies by +0.36 eV at +3, +0.10 eV at +2, −0.08 eV at +1, −0.06 eV at 0 and +0.07 eV at −1. The results include those changes, while the structures and the relaxation that follows a capture are the first cell's. Any other charge takes the change of the nearest one that was repeated. Counting from the valence-band top, the first cell alone gave (+3/+2) at 1.98 eV; (+2/+1) at 2.42 eV; (+1/−1) at 5.64 eV. A still larger cell might move (+3/+2) and (+2/+1) by up to as much again, either way.", "The level (+1/−1) takes more than one electron at once, but there the charge 0 lies 0.05 eV higher, so near that a negative U isn't shown.", "At a charge of +3, it has 4 F at 1.93 Å, and one Ca atom has moved 2.4 Å away from it. At a charge of +2, with one unpaired electron and 63% of the atoms' spin on one Au, it has 4 F at 2.08 Å, and one Ca atom has moved 2.4 Å away from it. At a charge of +1, it has 8 F at 2.41 Å and 6 Ca at 2.88 Å. At a charge of −1, it has 4 Ca at 2.55 to 2.74 Å and 6 F at 2.69 to 3.05 Å, and one F atom has moved 2.4 Å away from it.", "At a charge of −1 the defect can capture a hole from the valence-band top, which frees 5.67 eV. The atoms then rearrange, by 30.7 amu^½ Å in mass-weighted distance, and give 2.13 eV to phonons, so the emission peaks at 3.54 eV. Of that relaxation, 0.64 eV is the correction for the cell's size, mostly for the ions' polarisation beyond it. The motion and its forces are only those within the cell. An atom moves by 1.5 Å or more, even to the nearest copy of the final structure. Any error in HSE06's gap passes into these energies. So this capture's relaxation probably includes a step from one well to another, which one pair of parabolas doesn't describe, and no phonon energy, Huang–Rhys factor, barrier or width is given. This capture is at the level (0/−1), 5.67 eV above the valence-band top and 3.78 eV below the conduction-band bottom. That isn't among the levels above, since the state at a charge of 0 misses being stable by 0.05 eV where it comes nearest. In that state, with one unpaired electron and 53% of the atoms' spin on one Au, it has 8 F at 2.53 Å and 6 Ca at 2.81 Å. This isn't the light of a transition within Au's own d or f shells, which wasn't calculated. The hole is taken from its band's edge, though by this method it first traps itself in this crystal, by 1.76 eV, which would lower the zero-phonon line by as much. In our tests of an earlier version of this method in GaN, emission peaks were 0.15 to 0.9 eV too low, or 4 to 26% of its gap. The guest has a host atom's site at a charge of −1 but not at 0, so the zero-phonon line and any relaxation energy include that rearrangement, which a capture may not bring about.", "Where Au has a partly filled d or f shell, its levels are less sure, since r²SCAN misplaces such a shell. The search stops at a charge of −1, though the defect may have room for more electrons. So a level may be missing, and the formation energy too high where the Fermi level is high.", "With the Fermi level at the valence-band top, the formation energy is −1.17 eV at a charge of +4. By these runs that charge is never stable, and in a larger cell the defect may not keep it.", "With the Fermi level less than 1.14 eV above the valence-band top its energy is below zero, so it would form until it had pushed the Fermi level back.", "The size correction reaches 2.8 eV in the first supercell, so the energy at a charge of +3 is less sure. By this method, the last hole at a charge of +3 is bound hardly more deeply, if at all, than one that traps itself in the perfect crystal, which gains 1.76 eV with its self-interaction avoided. So it may belong or pass to the host, and that charge may not be stable. HSE06 often makes so wide a gap too narrow, by a few tenths of an eV or, in the widest, by over 2 eV, so levels may lie further from one edge or both than is given, and one just inside the true gap may be missed. The edges' error also passes into the formation energies of charged states, and of those with a shallow or localised carrier.", "The chemical potentials rest on energies at 0 K in r²SCAN, by our DFT code, of the elements, the host and any competing phases, each relaxed within its symmetry and searched for lower magnetic states in small cells. Those phases were picked from lists of known and predicted crystals by earlier calculations and learned potentials' estimates, so one may have been missed. Unmeasured cells that seem to be only the host with a little of the guest weren't counted."], "on HSE06": ["Our DFT code then relaxed the perfect cell and six of the defect's structures in HSE06, on the same lattice. The perfect cell's atoms hardly moved. The valence-band top is the perfect cell's highest level, moved by HSE06's step from its k-point to the true top, and the gap of 9.4 eV is HSE06's by our DFT code.", "At each structure's end our DFT code searched for a lower electronic state, with the net spin free. The atoms were held in that search, so it can miss a state that is lower only once they have moved. For the states that count it found none more than 0.03 eV lower.", "With r²SCAN, VASP also relaxed the states that are stable or nearly so in a larger supercell, of 117 atoms whose images lie 12.8 Å apart, and corrected them likewise. That changed their energies by +0.36 eV at +3, +0.10 eV at +2, −0.08 eV at +1, −0.06 eV at 0 and +0.07 eV at −1. HSE06 wasn't run in that cell, and its energies at those charges are given the same changes. A still larger cell might move a level by up to as much again, either way. Any other charge takes the change of the nearest one that was repeated.", "As the Fermi level rises through the gap, the defect's charge goes from +3 to +2, then +1, then −1. (+3/+2) lies 1.89 eV above the valence-band top and 7.56 eV below the conduction-band bottom. (+2/+1) lies 2.34 eV above the valence-band top and 7.10 eV below the conduction-band bottom. (+1/−1) lies 5.85 eV above the valence-band top and 3.59 eV below the conduction-band bottom. It takes more than one electron at once, but there the charge 0 lies 0.09 eV higher, so near that a negative U isn't shown.", "Counting from the valence-band top, the study from r²SCAN's energies, in the same gap, has (+3/+2) at 1.73 eV; (+2/+1) at 2.23 eV; (+1/−1) at 5.72 eV.", "At a charge of +3, it has 4 F at 1.90 Å, and one Ca atom has moved 2.4 Å away from it. At a charge of +2, with one unpaired electron and 63% of the atoms' spin on one Au, it has 4 F at 2.07 Å, and one Ca atom has moved 2.4 Å away from it. At a charge of +1, it has 8 F at 2.41 Å and 6 Ca at 2.90 Å. At a charge of −1, it has 4 Ca at 2.58 to 2.76 Å and 6 F at 2.72 to 3.07 Å, and one F atom has moved 2.4 Å away from it.", "The defect's own relaxation in HSE06 gained 0.30 eV at +4, 0.06 eV at +3, 0.02 eV at +2, 0.02 eV at +1, 0.03 eV at 0 and 0.03 eV at −1.", "The following capture's numbers are only for information, and aren't settled, since one of its two states isn't counted as stable. At a charge of −1 the defect can capture a hole from the valence-band top, which frees 5.76 eV. The atoms then rearrange, by 30.7 amu^½ Å in mass-weighted distance, and give 2.17 eV to phonons, so the emission peaks at 3.59 eV. Of that relaxation, 0.66 eV is the correction for the cell's size, mostly for the ions' polarisation beyond it. The motion and its forces are only those within the cell. An atom moves by 1.5 Å or more, even to the nearest copy of the final structure. Any error in HSE06's gap passes into these energies. So this capture's relaxation probably includes a step from one well to another, which one pair of parabolas doesn't describe, and no phonon energy, Huang–Rhys factor, barrier or width is given. This capture is at the level (0/−1), 5.76 eV above the valence-band top and 3.68 eV below the conduction-band bottom. That isn't among the levels above, since the state at a charge of 0 misses being stable by 0.09 eV where it comes nearest. In that state, with one unpaired electron and 49% of the atoms' spin on one Au, it has 8 F at 2.54 Å and 6 Ca at 2.84 Å. The guest has a host atom's site at a charge of −1 but not at 0, so the zero-phonon line and any relaxation energy include that rearrangement, which a capture may not bring about.", "Where Au has a partly filled d or f shell, its levels are less sure, since its starting structures and spins come from semilocal functionals, and a hybrid too can misplace such a shell. The search stops at a charge of −1, though the defect may have room for more electrons. So a level may be missing where the Fermi level is high.", "In the study in r²SCAN, the last hole at a charge of +3 is bound hardly more deeply, if at all, than one that traps itself in the perfect crystal, which gains 1.76 eV with its self-interaction avoided. So it may belong or pass to the host, and that charge may not be stable. HSE06 often makes so wide a gap too narrow, by a few tenths of an eV or, in the widest, by over 2 eV, so levels may lie further from one edge or both than is given, and one just inside the true gap may be missed."], "on DD-RSH-CAM": ["Our DFT code then relaxed the perfect cell and six of the defect's structures in DD-RSH-CAM, on the same lattice. The perfect cell's atoms hardly moved. The valence-band top is the perfect cell's highest level, moved by DD-RSH-CAM's step from its k-point to the true top, and the gap of 13.3 eV is DD-RSH-CAM's by our DFT code. DD-RSH-CAM's share of exact exchange falls from 100% at short range to 46% at long range, which is the inverse of the crystal's electronic permittivity, and is half way between at 0.3 Å.", "At each structure's end our DFT code searched for a lower electronic state, with the net spin free. The atoms were held in that search, so it can miss a state that is lower only once they have moved. For the states that count it found none more than 0.03 eV lower.", "With r²SCAN, VASP also relaxed the states that are stable or nearly so in a larger supercell, of 117 atoms whose images lie 12.8 Å apart, and corrected them likewise. That changed their energies by +0.36 eV at +3, +0.10 eV at +2, −0.08 eV at +1, −0.06 eV at 0 and +0.07 eV at −1. DD-RSH-CAM wasn't run in that cell, and its energies at those charges are given the same changes. A still larger cell might move a level by up to as much again, either way. Any other charge takes the change of the nearest one that was repeated.", "As the Fermi level rises through the gap, the defect's charge goes from +3 to +2, then +1, then −1. (+3/+2) lies 4.26 eV above the valence-band top and 9.08 eV below the conduction-band bottom. (+2/+1) lies 5.13 eV above the valence-band top and 8.21 eV below the conduction-band bottom. (+1/−1) lies 8.87 eV above the valence-band top and 4.47 eV below the conduction-band bottom. It takes more than one electron at once (negative U), and there the charge 0 lies 0.18 eV higher.", "Counting from the valence-band top, the study from r²SCAN's energies, in HSE06's gap of 9.4 eV, has (+3/+2) at 1.73 eV; (+2/+1) at 2.23 eV; (+1/−1) at 5.72 eV. That puts (+3/+2) 7.72 eV, (+2/+1) 7.21 eV and (+1/−1) 3.73 eV below HSE06's conduction-band bottom.", "At a charge of +3, it has 4 F at 1.88 Å, and one Ca atom has moved 2.4 Å away from it. At a charge of +2, with one unpaired electron and 68% of the atoms' spin on one Au, it has 4 F at 2.05 Å, and one Ca atom has moved 2.4 Å away from it. At a charge of +1, it has 8 F at 2.40 Å and 6 Ca at 2.91 Å. At a charge of −1, it has 4 Ca at 2.59 to 2.78 Å and 6 F at 2.75 to 3.07 Å, and one F atom has moved 2.5 Å away from it.", "The defect's own relaxation in DD-RSH-CAM gained 0.96 eV at +4, 0.21 eV at +3, 0.07 eV at +2, 0.04 eV at +1, 0.05 eV at 0 and 0.10 eV at −1.", "At a charge of +2 the defect can capture an electron from the conduction-band bottom, which frees 8.21 eV. The atoms then rearrange, by 25.9 amu^½ Å in mass-weighted distance, and give 3.48 eV to phonons, so the emission peaks at 4.73 eV. Of that relaxation, 0.47 eV is the correction for the cell's size, mostly for the ions' polarisation beyond it. The motion and its forces are only those within the cell. An atom moves by 1.5 Å or more, even to the nearest copy of the final structure. Any error in DD-RSH-CAM's gap passes into these energies. So this capture's relaxation probably includes a step from one well to another, which one pair of parabolas doesn't describe, and no phonon energy, Huang–Rhys factor, barrier or width is given. This isn't the light of a transition within Au's own d or f shells, which wasn't calculated. This hybrid's light, as it's calculated here, wasn't checked against measurement.", "Where Au has a partly filled d or f shell, its levels are less sure, since its starting structures and spins come from semilocal functionals, and a hybrid too can misplace such a shell. The search stops at a charge of −1, though the defect may have room for more electrons. So a level may be missing where the Fermi level is high.", "In the study in r²SCAN, the last hole at a charge of +3 is bound hardly more deeply, if at all, than one that traps itself in the perfect crystal, which gains 1.76 eV with its self-interaction avoided. So it may belong or pass to the host, and that charge may not be stable. In our tests on seven alkali halides, DD-RSH-CAM's gap was within 0.45 eV of the measured one in five, and 0.8 and 1.3 eV too wide in the two fluorides. So this gap may be too wide, and levels may lie nearer one edge or both than is given."]}, "run_times": ["HSE06 single point, with a search for lower states, in our DFT code, 2 runs (60 to 61 atoms): 194 to 452 s each on 8 vCPUs (AMD EPYC, Intel Xeon).", "HSE06 relaxation, with a search for lower states, in our DFT code, 8 runs (60 to 61 atoms): 82 to 1,153 s each on 8 vCPUs (AMD EPYC, Intel Xeon).", "HSE06 band edges of the host in our DFT code (3 atoms): 7 s on 16 vCPUs (AMD EPYC).", "DD-RSH-CAM single point, with a search for lower states, in our DFT code, 2 runs (60 to 61 atoms): 164 to 270 s each on 8 vCPUs (AMD EPYC).", "DD-RSH-CAM relaxation, with a search for lower states, in our DFT code, 9 runs (60 to 61 atoms): 139 to 1,954 s each on 8 vCPUs (AMD EPYC, Intel Xeon).", "DD-RSH-CAM band edges of the host in our DFT code (3 atoms): 8 s on 16 vCPUs (AMD EPYC).", "HSE06 single point of a reference in our DFT code (1 atoms): 15 s on 8 vCPUs (AMD EPYC).", "r²SCAN single point, with a search for lower states, in our DFT code, 5 runs (60 to 61 atoms): 30 to 132 s each on 8 vCPUs (AMD EPYC, Intel Xeon).", "r²SCAN single point of a reference in our DFT code (1 atoms): 20 s on 8 vCPUs (Intel Xeon).", "G₀W₀ of the host in our DFT code (3 atoms): 6 s on 16 vCPUs (AMD EPYC).", "G₀W₀ of a doped supercell in our DFT code, 3 runs (61 atoms): 51 to 275 s each on 16 vCPUs (AMD EPYC, Intel Xeon)."]}